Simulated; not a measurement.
{"formula": "CaYAl3O7", "space_group": "P2_1", "property": "Raman spectrum", "method": {"name": "harmonic modes at Γ, from force constants, Born charges and Raman tensors by perturbation theory in r²SCAN, with Placzek's formula for a powder's areas at 532 nm and 300 K, off resonance", "program": "The DFT code, with our own scripts for the modes, their symmetries and their areas", "known_error": "In our tests on 40 insulators, half of 110 measured Raman lines were met within 1.4%, and nine in ten within 7%; the line of largest area was the one that is measured strongest in 8 of 10 crystals (whose spectra we took from memory), and no efficiency was set against a measured one."}, "notes": ["Strongest means of largest area. Widths aren't calculated, and a narrow line may stand taller.", "Only a few kinds of bond are examined in naming a mode's motion, so it may also stretch others.", "Stability away from Γ wasn't calculated.", "The remaining notes are on the crystal's structure and ground state.", "The gap in r²SCAN is typically 20 to 30% too narrow, by our tests."], "caution": "The crystal's structure or ground state is in some doubt; see the notes after the results.", "values": {"lines_allowed_by_symmetry": 69, "strongest_line_cm-1": 615, "strongest_line_percent_of_area": 16, "strongest_line_efficiency_1e-9_per_cm_per_sr": 15, "total_efficiency_1e-9_per_cm_per_sr": 99, "lines": [{"frequency_cm-1": 43, "symmetry": "B", "area_percent_of_strongest": null, "kinetic_energy_and_motion": "O 43%, Ca 38%, Y 19%"}, {"frequency_cm-1": 75, "symmetry": "A", "area_percent_of_strongest": 42, "kinetic_energy_and_motion": "Ca 48%, Y 35%"}, {"frequency_cm-1": 84, "symmetry": "A", "area_percent_of_strongest": 7, "kinetic_energy_and_motion": "O 50%, Y 35%"}, {"frequency_cm-1": 95, "symmetry": "B", "area_percent_of_strongest": 8, "kinetic_energy_and_motion": "O 59%, Ca 19%"}, {"frequency_cm-1": 139, "symmetry": "A", "area_percent_of_strongest": 6, "kinetic_energy_and_motion": "Y 51%, O 25%, Ca 15%"}, {"frequency_cm-1": 146, "symmetry": "B", "area_percent_of_strongest": 6, "kinetic_energy_and_motion": "Y 39%, O 27%, Ca 24%"}, {"frequency_cm-1": 149, "symmetry": "A", "area_percent_of_strongest": 15, "kinetic_energy_and_motion": "Ca 38%, Y 31%, O 26%"}, {"frequency_cm-1": 161, "symmetry": "B", "area_percent_of_strongest": 7, "kinetic_energy_and_motion": "Ca 30%, O 29%, Y 28%"}, {"frequency_cm-1": 163, "symmetry": "A", "area_percent_of_strongest": 12, "kinetic_energy_and_motion": "Ca 36%, O 30%, Al 23%"}, {"frequency_cm-1": 177, "symmetry": "A", "area_percent_of_strongest": 5, "kinetic_energy_and_motion": "O 33%, Al 24%, Y 23%"}, {"frequency_cm-1": 185, "symmetry": "B", "area_percent_of_strongest": "<1", "kinetic_energy_and_motion": "Al 38%, O 33%, Y 24%"}, {"frequency_cm-1": 188, "symmetry": "A", "area_percent_of_strongest": 2, "kinetic_energy_and_motion": "O 52%, Al 18%, Ca 16%"}, {"frequency_cm-1": 201, "symmetry": "B", "area_percent_of_strongest": 11, "kinetic_energy_and_motion": "O 60%, Y 16%"}, {"frequency_cm-1": 203, "symmetry": "A", "area_percent_of_strongest": 24, "kinetic_energy_and_motion": "O 38%, Ca 29%, Al 26%"}, {"frequency_cm-1": 212, "symmetry": "A", "area_percent_of_strongest": 6, "kinetic_energy_and_motion": "O 61%, Al 20%, Y 15%"}, {"frequency_cm-1": 216, "symmetry": "B", "area_percent_of_strongest": 4, "kinetic_energy_and_motion": "O 44%, Y 34%"}, {"frequency_cm-1": 222, "symmetry": "A", "area_percent_of_strongest": 19, "kinetic_energy_and_motion": "O 61%, Y 20%"}, {"frequency_cm-1": 229, "symmetry": "B", "area_percent_of_strongest": 13, "kinetic_energy_and_motion": "O 52%, Ca 26%"}, {"frequency_cm-1": 239, "symmetry": "A", "area_percent_of_strongest": 15, "kinetic_energy_and_motion": "O 63%, Al 26%"}, {"frequency_cm-1": 245, "symmetry": "B", "area_percent_of_strongest": 3, "kinetic_energy_and_motion": "O 39%, Ca 38%, Al 18%"}, {"frequency_cm-1": 251, "symmetry": "A", "area_percent_of_strongest": 5, "kinetic_energy_and_motion": "O 49%, Ca 36%"}, {"frequency_cm-1": 256, "symmetry": "B", "area_percent_of_strongest": 8, "kinetic_energy_and_motion": "O 56%, Y 16%"}, {"frequency_cm-1": 269, "symmetry": "A", "area_percent_of_strongest": 5, "kinetic_energy_and_motion": "O 67%, Al 24%"}, {"frequency_cm-1": 279, "symmetry": "B", "area_percent_of_strongest": 5, "kinetic_energy_and_motion": "O 72%, Al 19%"}, {"frequency_cm-1": 292, "symmetry": "A", "area_percent_of_strongest": 30, "kinetic_energy_and_motion": "O 87%"}, {"frequency_cm-1": 293, "symmetry": "B", "area_percent_of_strongest": 9, "kinetic_energy_and_motion": "O 77%"}, {"frequency_cm-1": 296, "symmetry": "A", "area_percent_of_strongest": 13, "kinetic_energy_and_motion": "O 78%, Al 19%"}, {"frequency_cm-1": 304, "symmetry": "A", "area_percent_of_strongest": 5, "kinetic_energy_and_motion": "O 79%"}, {"frequency_cm-1": 305, "symmetry": "B", "area_percent_of_strongest": 2, "kinetic_energy_and_motion": "O 65%, Al 24%"}, {"frequency_cm-1": 310, "symmetry": "B", "area_percent_of_strongest": 2, "kinetic_energy_and_motion": "O 51%, Al 35%"}, {"frequency_cm-1": 315, "symmetry": "A", "area_percent_of_strongest": 10, "kinetic_energy_and_motion": "O 65%, Al 26%"}, {"frequency_cm-1": 334, "symmetry": "B", "area_percent_of_strongest": 5, "kinetic_energy_and_motion": "O 63%, Al 27%"}, {"frequency_cm-1": 336, "symmetry": "B", "area_percent_of_strongest": 11, "kinetic_energy_and_motion": "O 56%, Al 32%"}, {"frequency_cm-1": 345, "symmetry": "A", "area_percent_of_strongest": 9, "kinetic_energy_and_motion": "O 59%, Al 40%"}, {"frequency_cm-1": 373, "symmetry": "B", "area_percent_of_strongest": 5, "kinetic_energy_and_motion": "O 64%, Al 28%"}, {"frequency_cm-1": 383, "symmetry": "B", "area_percent_of_strongest": 3, "kinetic_energy_and_motion": "O 63%, Al 32%"}, {"frequency_cm-1": 383, "symmetry": "A", "area_percent_of_strongest": 3, "kinetic_energy_and_motion": "O 69%, Al 30%"}, {"frequency_cm-1": 397, "symmetry": "B", "area_percent_of_strongest": 1, "kinetic_energy_and_motion": "O 66%, Al 30%"}, {"frequency_cm-1": 400, "symmetry": "A", "area_percent_of_strongest": 9, "kinetic_energy_and_motion": "O 66%, Al 34%"}, {"frequency_cm-1": 427, "symmetry": "B", "area_percent_of_strongest": 3, "kinetic_energy_and_motion": "O 58%, Al 40%"}, {"frequency_cm-1": 428, "symmetry": "A", "area_percent_of_strongest": 4, "kinetic_energy_and_motion": "O 68%, Al 27%"}, {"frequency_cm-1": 436, "symmetry": "A", "area_percent_of_strongest": 13, "kinetic_energy_and_motion": "O 64%, Al 33%"}, {"frequency_cm-1": 480, "symmetry": "B", "area_percent_of_strongest": "<1", "kinetic_energy_and_motion": "O 83%"}, {"frequency_cm-1": 505, "symmetry": "A", "area_percent_of_strongest": 2, "kinetic_energy_and_motion": "O 85%"}, {"frequency_cm-1": 509, "symmetry": "B", "area_percent_of_strongest": 1, "kinetic_energy_and_motion": "O 86%"}, {"frequency_cm-1": 584, "symmetry": "B", "area_percent_of_strongest": "<1", "kinetic_energy_and_motion": "O 80%, Al 20%; stretches Al–O"}, {"frequency_cm-1": 607, "symmetry": "A", "area_percent_of_strongest": 56, "kinetic_energy_and_motion": "O 67%, Al 33%; stretches Al–O"}, {"frequency_cm-1": 615, "symmetry": "A", "area_percent_of_strongest": 100, "kinetic_energy_and_motion": "O 67%, Al 33%"}, {"frequency_cm-1": 620, "symmetry": "B", "area_percent_of_strongest": 2, "kinetic_energy_and_motion": "O 69%, Al 31%"}, {"frequency_cm-1": 626, "symmetry": "B", "area_percent_of_strongest": 2, "kinetic_energy_and_motion": "O 70%, Al 30%; stretches Al–O"}, {"frequency_cm-1": 644, "symmetry": "A", "area_percent_of_strongest": 30, "kinetic_energy_and_motion": "O 66%, Al 34%; stretches Al–O"}, {"frequency_cm-1": 664, "symmetry": "A", "area_percent_of_strongest": 11, "kinetic_energy_and_motion": "Al 53%, O 47%; stretches Al–O"}, {"frequency_cm-1": 674, "symmetry": "B", "area_percent_of_strongest": 3, "kinetic_energy_and_motion": "Al 60%, O 40%; stretches Al–O"}, {"frequency_cm-1": 684, "symmetry": "A", "area_percent_of_strongest": 2, "kinetic_energy_and_motion": "Al 62%, O 38%; stretches Al–O"}, {"frequency_cm-1": 715, "symmetry": "B", "area_percent_of_strongest": "<1", "kinetic_energy_and_motion": "Al 53%, O 47%; stretches Al–O"}, {"frequency_cm-1": 766, "symmetry": "A", "area_percent_of_strongest": 12, "kinetic_energy_and_motion": "O 70%, Al 30%; stretches Al–O"}, {"frequency_cm-1": 773, "symmetry": "B", "area_percent_of_strongest": 3, "kinetic_energy_and_motion": "O 58%, Al 42%; stretches Al–O"}, {"frequency_cm-1": 774, "symmetry": "A", "area_percent_of_strongest": 8, "kinetic_energy_and_motion": "O 60%, Al 40%; stretches Al–O"}, {"frequency_cm-1": 781, "symmetry": "A", "area_percent_of_strongest": 23, "kinetic_energy_and_motion": "O 66%, Al 34%; stretches Al–O"}, {"frequency_cm-1": 785, "symmetry": "B", "area_percent_of_strongest": 3, "kinetic_energy_and_motion": "O 60%, Al 40%; stretches Al–O"}, {"frequency_cm-1": 793, "symmetry": "B", "area_percent_of_strongest": 4, "kinetic_energy_and_motion": "O 62%, Al 38%; stretches Al–O"}, {"frequency_cm-1": 813, "symmetry": "A", "area_percent_of_strongest": 2, "kinetic_energy_and_motion": "O 71%, Al 29%; stretches Al–O"}, {"frequency_cm-1": 819, "symmetry": "B", "area_percent_of_strongest": 3, "kinetic_energy_and_motion": "O 73%, Al 27%; stretches Al–O"}, {"frequency_cm-1": 845, "symmetry": "A", "area_percent_of_strongest": 4, "kinetic_energy_and_motion": "O 74%, Al 26%; stretches Al–O"}, {"frequency_cm-1": 867, "symmetry": "B", "area_percent_of_strongest": 1, "kinetic_energy_and_motion": "O 76%, Al 23%; stretches Al–O"}, {"frequency_cm-1": 873, "symmetry": "A", "area_percent_of_strongest": 2, "kinetic_energy_and_motion": "O 79%, Al 21%; stretches Al–O"}, {"frequency_cm-1": 886, "symmetry": "B", "area_percent_of_strongest": "<1", "kinetic_energy_and_motion": "O 75%, Al 24%; stretches Al–O"}, {"frequency_cm-1": 923, "symmetry": "A", "area_percent_of_strongest": "<1", "kinetic_energy_and_motion": "O 76%, Al 23%; stretches Al–O"}, {"frequency_cm-1": 926, "symmetry": "B", "area_percent_of_strongest": 1, "kinetic_energy_and_motion": "O 76%, Al 24%; stretches Al–O"}], "optical_modes_by_where_symmetry_allows_them": {"Raman and infrared": "35A + 34B"}, "mean_electronic_permittivity": 3.07}, "structure": {"cell": {"a": 5.044, "b": 7.675, "c": 7.693, "beta": 90.68}, "sites": [["Ca", "2a", 0.0224, 0, 0.0817], ["Y", "2a", 0.0063, 0.6798, 0.4053], ["Al", "2a", 0.4621, 0.1967, 0.8902], ["Al", "2a", 0.4545, 0.4851, 0.6027], ["Al", "2a", 0.5007, 0.8398, 0.7414], ["O", "2a", 0.2028, 0.9839, 0.4044], ["O", "2a", 0.1964, 0.6991, 0.1276], ["O", "2a", 0.2769, 0.4216, 0.4126], ["O", "2a", 0.2976, 0.0064, 0.8197], ["O", "2a", 0.3068, 0.3491, 0.7543], ["O", "2a", 0.3019, 0.6874, 0.6325], ["O", "2a", 0.3246, 0.2351, 0.093]], "relaxed_in": "r²SCAN", "starting_structure": "a calculated one from the Materials Project"}, "ground_state": {"method": "r²SCAN", "program": "dft", "energy_above_hull_meV_per_atom": 30, "magnetic_order": "none"}, "notes_on_the_results": {"notes": ["Its lines under 50 cm⁻¹ aren't counted among the strongest, in the shares or in the efficiencies. They lie close to the laser's own line, and their areas go nearly as the inverse square of an unsure frequency. As calculated, and in percent of the strongest line above 50 cm⁻¹, the area is under 1 at 43 cm⁻¹.", "In the vibration at 615 cm⁻¹, with the largest move of an atom taken as 0.1 Å, the first-order changes of length include −0.01 to +0.10 Å for Al–O (1.73 to 1.77 Å long, and changing most at 1.75), −0.05 to −0.01 Å for Y–O (2.28 to 2.74 Å long, and changing most at 2.38) and −0.07 to −0.01 Å for Ca–O (2.36 to 2.64 Å long, and changing most at 2.40).", "For the three strongest lines above 50 cm⁻¹, the sites with at least 15% of the kinetic energy are: O5 (39%) and Al1 (17%) in the A line at 615 cm⁻¹; O4 (31%), Al1 (25%) and O7 (18%) in the A line at 607 cm⁻¹; Ca (48%) and Y (35%) in the A line at 75 cm⁻¹. An element's sites are numbered in the structure's order.", "Polar modes are given at their transverse frequencies, with only the Raman area that is scattered within about 15 cm⁻¹ of those. Their longitudinal and oblique waves scatter at other frequencies, up to 940 cm⁻¹, and are left out of the lines, the total and the shares.", "The remaining notes are on the crystal's structure and ground state.", "Learned potentials relaxed some other structures of this formula and put them higher, and DFT didn't calculate them, so one may still be lower."]}, "run_times": {"this_property": ["r²SCAN DFPT Γ-point phonons, permittivity and Born charges with their ground state (24 atoms, 45 k-points, further k-points of its own for the field's response): 67 s on 16 vCPUs (AMD EPYC).", "r²SCAN DFPT Raman tensors and χ⁽²⁾ with their ground state (24 atoms, 12 k-points, 36-point k-mesh for the density and further k-points of its own for the field's response): 71 s on 16 vCPUs (AMD EPYC).", "Together these used 37 vCPU-minutes."]}}